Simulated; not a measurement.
{"formula": "Ca6As2ON", "space_group": "P4/mmm", "property": "orbital make-up of the electronic states", "method": {"name": "r²SCAN, with Löwdin's projections of the states", "program": "our DFT code", "known_error": "In our tests on 61 crystals, our DFT code and VASP agreed within 0.05 eV on a centre and 1 point on a share nine times in ten, but another choice of orbitals often changes a share by 10 to 60% of itself, and typically moves a centre by 0.1 eV, or by 0.3 for an early metal's d and 0.7 for a metal's p."}, "notes": ["Our DFT code projects the states on free atoms' orbitals, made orthogonal by Löwdin's method, and our own script averages over energy, so counts and shares are approximate.", "A shell's centre is the mean energy of the middle 80% of its filled states, over all its element's atoms, and its marks are the means around their 10% and 90% points. Its count includes its share of the bonds, so a formally empty shell has one too.", "What a shell has below the lowest energy that is counted, as in the 2s bands of N, O and F, is left out, so its count can be short.", "Energies are from the Fermi level, and states are counted down to −12 eV, or −17 for As 4s. A shell may have gaps between its marks, so its centre is a mean and needn't be a level. Weight in a distant band can pull a mark far out, and the centre too.", "Densities of states are of both spins, and are converged to about 5%, except beside narrow peaks and in dips. Those at the Fermi level are averaged over about 0.1 eV, so beside a steep edge they take in its tail.", "The rest of the states lies in shells that aren't named, such as most elements' outer s, or in no orbital, as between the atoms. Most metals' empty p shells aren't projected on, so their neighbours' counts and shares take in part of that weight.", "The empty d shell of Ca is projected on for the shares, and not for the counts.", "The d shell of Ca is wide enough to take in part of the neighbours' states, so its weight at the Fermi level can be too high."], "structure": {"cell": {"a": 4.703, "c": 9.415}, "sites": [["Ca", "2e", 0, 0.5, 0.5], ["Ca", "2f", 0, 0.5, 0], ["Ca", "2g", 0, 0, 0.2533], ["As", "2h", 0.5, 0.5, 0.2395], ["O", "1a", 0, 0, 0], ["N", "1b", 0, 0, 0.5]], "relaxed_in": "r²SCAN", "starting_structure": "a calculated one from the Alexandria database"}, "values": {"filled_shells": {"As 4s": {"electrons_per_atom": 1.8, "centre_eV": -11.76, "lower_mark_eV": -11.9, "upper_mark_eV": -11.5}, "As 4p": {"electrons_per_atom": 4.9, "centre_eV": -3.75, "lower_mark_eV": -4.7, "upper_mark_eV": -3.1}, "O 2p": {"electrons_per_atom": 5.4, "centre_eV": -6.37, "lower_mark_eV": -6.8, "upper_mark_eV": -5.6}, "N 2p": {"electrons_per_atom": 4.9, "centre_eV": -3.62, "lower_mark_eV": -4.7, "upper_mark_eV": -3.0}}, "states_at_the_fermi_level_per_eV_per_atom": 0.27, "mean_states_per_eV_per_atom_in_ranges_from_the_fermi_level": {"−1.5 to 0 eV": 0.067, "−0.3 to 0 eV": 0.18, "0 to 0.3 eV": 0.41, "0 to 1.5 eV": 0.89}, "shares_at_the_fermi_level_percent": {"Ca 3d": 81, "As 4s": 3, "As 4p": 2, "the rest": 13}, "states_at_the_fermi_level_per_eV_per_atom_of_its_element": {"Ca 3d": 0.36, "As 4s": 0.035, "As 4p": 0.033, "O 2p": 0.004, "N 2p": 0.007}}, "ground_state": {"method": "r²SCAN", "program": "our DFT code", "energy_above_hull_meV_per_atom": 102, "magnetic_order": "none"}, "notes_on_the_results": {"notes": ["Within 1.5 eV of the Fermi level the density of states, per eV and atom and averaged over about 0.1 eV, is highest (1.20) at +1.20 eV. Unaveraged, it is under 0.002, as in a gap or a very light band, from about −2.35 to −1.00 eV."]}, "run_times": {"this_property": ["Our DFT code, r²SCAN single point with density of states, 2 runs (10 atoms, 256 k-points, 1,372-point k-mesh for the density of states): 11 to 13 s each on 16 vCPUs (AMD EPYC).", "Of these, the runs added for the analysis of the shells (methods run: r²SCAN) used 3.5 vCPU-minutes.", "Of these, the runs added for the analysis of the Fermi level (methods run: r²SCAN) used 2.9 vCPU-minutes.", "A calculation may also rest on runs that weren't added for it."]}}